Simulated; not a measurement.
{"formula": "SrGe4O9", "space_group": "P321", "property": "refractive index and optical absorption", "method": {"name": "r²SCAN by independent particles, moved to HSE06's gap, without excitons, local fields, phonons or spin–orbit coupling", "program": "dft", "known_error": "In our tests on 54 crystals with direct gaps over 1.2 eV, it missed the refractive index measured below the gap by 3% on average, while Abbe numbers were about a quarter too high, and absorption near the edge was often only half the measured."}, "notes": ["The remaining notes are on the crystal's structure and ground state.", "The gap in r²SCAN is typically 20 to 30% too narrow, by our tests."], "values": {"refractive_index_at_long_wavelengths": 1.75, "electronic_permittivity": 3.08, "refractive_index_at_589_nm": 1.78, "refractive_index_at_589_nm_by_polarisation": {"across c": 1.77, "along c": 1.78}, "birefringence_at_long_wavelengths": 0.004, "birefringence_at_589_nm": 0.005, "abbe_number": 52, "onset_of_direct_absorption_at_1_per_μm_eV": 5.34, "onset_above_band_gap_eV": 0.13, "onset_of_direct_absorption_at_10_per_μm_eV": 6.2, "direct_absorption_at_589_nm_per_μm": 0, "efficiency_of_an_ideal_solar_cell_0.5_μm_thick_by_direct_absorption_percent": 0.0}, "structure": {"cell": {"a": 11.377, "c": 4.77}, "sites": [["Sr", "3e", 0.3273, 0, 0], ["Ge", "1a", 0, 0, 0], ["Ge", "2d", "1/3", "2/3", 0.1075], ["Ge", "3f", 0.8204, 0, 0.5], ["Ge", "6g", 0.1499, 0.6591, 0.6007], ["O", "3f", 0.5112, 0, 0.5], ["O", "6g", 0.0608, 0.1545, 0.237], ["O", "6g", 0.1102, 0.7851, 0.7056], ["O", "6g", 0.1799, 0.5776, 0.8785], ["O", "6g", 0.2498, 0.5105, 0.3285]], "relaxed_in": "r²SCAN", "starting_structure": "a measured one from the Crystallography Open Database"}, "ground_state": {"method": "r²SCAN", "program": "dft", "energy_above_hull_meV_per_atom": 0, "magnetic_order": "none"}, "notes_on_the_results": {"notes": ["Every transition is moved up by 1.16 eV, which makes the least direct gap 5.22 eV, as in HSE06. That is also its band gap, to within 0.02 eV.", "The transition across r²SCAN's least direct gap, at Γ, is allowed: its Kane energy 2|p|²/m is 1.1 eV, as a mean over polarisations (0.00 across c and 3.4 along c). That is summed over the 3 transitions within about 0.03 eV of the lowest.", "Some polarisation reaches 1 per μm at 5.25 eV, and at 5.51 eV all of them do, a spread of 0.26 eV. By axis, it is first reached at 5.51 eV across c and 5.25 eV along c.", "Up to 12 eV, the mean ε₂, smoothed, has peaks of 2.6 at 8.9 eV and 3.9 at 11.4 eV.", "The onsets share the error of HSE06's gap. In our tests on crystals other than halides to which it gave 4 to 6 eV, HSE06 missed 14 measured band gaps by 0.4 eV on average, nearly always too narrow, and 28 edges of absorption by as much, either way."]}, "run_times": {"this_property": ["HSE06 single point with band energies (42 atoms, 16 k-points, bands at 2 k-points): 2.5 min on 16 vCPUs (AMD EPYC).", "r²SCAN single point with independent-particle optics, 2 runs (42 atoms, 36 k-points): 57 s (1 k-point for the optics, 85 empty bands) and 13 min (133 empty bands) on 4 vCPUs (AMD EPYC).", "Together these used 93 vCPU-minutes."]}}